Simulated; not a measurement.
{"formula": "YSn2", "space_group": "Cmcm", "property": "Mössbauer parameters", "of": {"nucleus": "119Sn"}, "method": {"name": "r²SCAN", "program": "dft", "known_error": "In our tests its isomer shifts missed 27 measured ones by 0.12 mm/s on average, and its splittings were typically a quarter off, and too large for tin(II)."}, "notes": ["The parameters are for atoms at rest. The splitting has the sign of eQVzz, for the excited nucleus's tabulated quadrupole moment Q of −132 mb (Stone, IAEA, INDC(NDS)-0833, 2021). A site's number counts its element's sites in the structure's order.", "The isomer shift is against CaSnO₃ or SnO₂, from the density at the nucleus by a straight line that is fitted to measured shifts. How well it ranks similar crystals hasn't been tested.", "Spin–orbit coupling is left out, which can move the gradients at and beside Sn. In our tests it moved some heavy elements' by next to nothing, and Bi's in Bi₂Se₃ by over half."], "values": {"sites": {"Sn1": {"isomer_shift_mm_per_s": 2.16, "quadrupole_splitting_mm_per_s": -1.69, "Vzz_1e21_V_per_m2": 18.6, "asymmetry": 0.78, "Vzz_axis": "along b"}, "Sn2": {"isomer_shift_mm_per_s": 2.17, "quadrupole_splitting_mm_per_s": 1.36, "Vzz_1e21_V_per_m2": -16.4, "asymmetry": 0.05, "Vzz_axis": "along b"}}, "mean_isomer_shift_mm_per_s": 2.17}, "structure": {"cell": {"a": 4.395, "b": 16.659, "c": 4.323}, "sites": [["Y", "4c", 0, 0.1009, 0.25], ["Sn", "4c", 0, 0.4395, 0.25], ["Sn", "4c", 0, 0.7486, 0.25]], "relaxed_in": "r²SCAN", "starting_structure": "a calculated one from the Materials Project"}, "ground_state": {"method": "r²SCAN", "program": "dft", "energy_above_hull_meV_per_atom": 0, "magnetic_order": "none"}, "notes_on_the_results": {"notes": ["By Löwdin's projections, Sn1's valence shell holds 1.42 s and 2.81 p electrons, of which the p orbital along the axis of Vzz holds 0.79 electrons, and the two across it 1.01 each on average; Sn2's valence shell holds 1.44 s and 2.67 p electrons, of which the p orbital along the axis of Vzz holds 1.05 electrons, and the two across it 0.81 each on average. These counts move charge from anions to cations, so they compare only between sites with like neighbours, and to about 0.03 electron. They can explain a change of tens of percent in a gradient, but no smaller one. In a few test crystals an s electron was worth about +3.6 mm/s of shift, and a p electron −0.4."]}, "run_times": {"this_property": ["r²SCAN single point with electric field gradients (6 atoms, 2,688 k-points): 8 s on 16 vCPUs (AMD EPYC).", "r²SCAN single point with electric field gradients (6 atoms, 1,200 k-points): 12 s on 4 vCPUs (AMD EPYC).", "r²SCAN single point (6 atoms, 512 k-points): 10 s on 4 vCPUs (AMD EPYC).", "Together these used 3.6 vCPU-minutes."]}}